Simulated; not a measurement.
{"formula": "V4ZnC2Sb", "space_group": "P-6m2", "property": "Bader charges", "method": {"name": "r²SCAN, with Bader's analysis of the density", "program": "our DFT code", "known_error": "In our tests on over 100 crystals, our DFT code's and VASP's mean charges of an element differed by 0.01 e in the median, and by about 0.3 e at most, in perchlorates, where our DFT code's match a calculation with all the electrons."}, "notes": ["A Bader charge is not an oxidation state: in a salt it's usually smaller, and in an alloy it also counts how the atoms share the space.", "Our own script averages the atoms' charges, and gives any maximum of the density on a bond between two like atoms of a non-metal or metalloid to those atoms.", "Electrons between the atoms, as in an electride, count as an atom's unless the density has a maximum there.", "The values leave out spin–orbit coupling.", "The remaining notes are on the crystal's structure and ground state.", "r²SCAN can give a metal moments that are too large, or that the real one lacks, and can choose the wrong order."], "values": {"mean_charges_e": {"V": 1.23, "Zn": -0.57, "C": -1.85, "Sb": -0.67}, "mean_basin_volumes_Å3": {"V": 9.7, "Zn": 18.6, "C": 11.4, "Sb": 22.0}}, "structure": {"cell": {"a": 3.045, "c": 12.72}, "sites": [["V", "2g", 0, 0, 0.3291], ["V", "2h", "1/3", "2/3", 0.166], ["Zn", "1a", 0, 0, 0], ["C", "2i", "2/3", "1/3", 0.2452], ["Sb", "1d", "1/3", "2/3", 0.5]], "relaxed_in": "r²SCAN", "starting_structure": "a calculated one from the Open Quantum Materials Database"}, "ground_state": {"method": "r²SCAN", "program": "our DFT code", "energy_above_hull_meV_per_atom": 123, "magnetic_order": "antiferromagnetic"}, "run_times": {"this_property": ["Our DFT code, r²SCAN single point with Bader charges (16 atoms, 512 k-points, spin-polarised): 2.1 min on 16 vCPUs (Intel Xeon)."]}}